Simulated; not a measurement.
{"formula": "BeO", "space_group": "P6_3mc", "property": "relaxed structure and ground state", "method": {"name": "r²SCANh", "program": "dft", "in_general": "The crystal is relaxed with density functional theory in a plane-wave PAW code, using r²SCANh, a hybrid of r²SCAN with a tenth of exact exchange, with spin. DFT starts from a learned potential's guess (PET-MAD or PET-OMat) where that lies near the starting structure, and from the starting structure too where the guess goes far. A few collinear magnetic orders are tried wherever a moment survives, and the relaxation keeps the starting symmetry unless such an order lowers it. All this is at 0 K, for perfectly ordered crystals, without zero-point energy, spin–orbit coupling, a Hubbard U or long-range dispersion forces. Here r²SCAN relaxes each crystal first and searches its magnetic orders. r²SCANh then relaxes it again on a coarser k-mesh, and its energy is corrected to the usual mesh by the change that r²SCAN shows between the two. That leaves an error of about 2 meV per atom in an insulator, and up to 20 in a metal. Where both functionals give a crystal no moments and a gap of over 0.15 eV, and r²SCAN shows that the coarser mesh displaces its structure, that is corrected in the same way."}, "values": {"volume_Å3_per_atom": 6.8, "density_g_per_cm3": 3.05, "formation_energy_eV_per_atom": -3.002, "band_gap_eV": 9.56, "least_direct_gap_eV": 9.56, "magnetic_order": "none"}, "structure": {"cell": {"a": 2.684, "c": 4.359}, "sites": [["Be", "2b", "1/3", "2/3", 0], ["O", "2b", "1/3", "2/3", 0.3778]], "relaxed_in": "r²SCANh", "starting_structure": "a measured one from the Crystallography Open Database", "before_relaxation": {"space_group": "P6_3mc", "cell": {"a": 2.698, "c": 4.38}, "sites": [["Be", "2b", "1/3", "2/3", 0], ["O", "2b", "1/3", "2/3", 0.378]]}}, "measured": ["Measured at an unlisted temperature: a = 2.698 Å and c = 4.380 Å (Wyckoff, Crystal Structures, volume 1, 1963; COD 9008861). The relaxed volume is 1.5% smaller. In the measured cell, the relaxed fractional coordinates put every atom within 0.01 Å of its measured place."], "notes_on_the_results": {"notes": ["Relaxed BeO: space group P6_3mc, 4 atoms in the primitive cell, 6.80 Å³ per atom, 3.05 g/cm³", "Neighbours: Be has 4 O (3 at 1.64 and 1 at 1.65 Å) [BeO₄ tetrahedron]. O has 4 Be (3 at 1.64 and 1 at 1.65 Å). The shortest Be–Be distance is 2.67 Å.", "Formation energy: −3.002 eV per atom, from hcp Be (space group P6_3/mmc) and O₂ molecules.", "Magnetism: no moments.", "r²SCAN had relaxed the crystal to 6.85 Å³ per atom.", "Band gap (r²SCANh): 9.56 eV, direct, at Γ. On this structure r²SCAN's gap is 8.63 eV, and direct."]}, "run_times": {"this_calculation": ["r²SCAN single point, 4 runs (4 atoms): from 1 s (144 k-points) to 5 s (486 k-points, spin-polarised) on 4 vCPUs (Intel Xeon), summing to 11 s.", "r²SCAN relaxation (4 atoms, 486 k-points, 5 steps): 2 s on 4 vCPUs (AMD EPYC 9R45).", "r²SCANh relaxation (4 atoms, 144 k-points, 4 steps): 6 s on 16 vCPUs (Intel Xeon).", "r²SCAN single point with band energies, 2 runs (4 atoms, 486 k-points): 1 s (bands at 3 k-points) and 2 s (bands at 174 k-points) on 4 vCPUs (Intel Xeon).", "r²SCANh single point (4 atoms, 245 k-points): 6 s on 16 vCPUs (Intel Xeon).", "Together these used 4.3 vCPU-minutes."]}}